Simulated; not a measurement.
{"formula": "Hg6Ge2O7", "space_group": "C2/m", "property": "electric field gradients and quadrupole couplings", "method": {"name": "r²SCAN", "program": "dft", "known_error": "These runs use's own PAW data, which differ from the ground state's."}, "notes": ["The gradients are for atoms at rest. Vzz is the tensor's principal value of largest size. A coupling is the size of eQVzz/h, for the isotope's tabulated quadrupole moment Q (Stone, IAEA, INDC(NDS)-0833, 2021). A site's number counts its element's sites in the structure's order.", "Spin–orbit coupling is left out, which can move the gradients at and beside Hg. In our tests it moved some heavy elements' by next to nothing, and Bi's in Bi₂Se₃ by over half.", "The remaining notes are on the crystal's structure and ground state.", "The gap in r²SCAN is typically 20 to 30% too narrow, by our tests."], "caution": "Some of these results are doubtful; see the notes after them.", "structure": {"cell": {"a": 12.056, "b": 7.873, "c": 6.137, "beta": 111}, "sites": [["Hg", "4i", 0.3867, 0, 0.9416], ["Hg", "8j", 0.1138, 0.2555, 0.578], ["Ge", "4i", 0.1535, 0, 0.1026], ["O", "2a", 0, 0, 0], ["O", "4i", 0.1993, 0, 0.859], ["O", "8j", 0.1997, 0.1848, 0.2695]], "relaxed_in": "r²SCAN", "starting_structure": "a calculated one from the Open Quantum Materials Database"}, "values": {"sites": {"Hg1": {"Vzz_1e21_V_per_m2": -61.5, "asymmetry": 0.35, "Vzz_axis": "towards a neighbouring O", "isotope": "201Hg", "quadrupole_coupling_size_MHz": 575, "highest_NQR_line_MHz": 294}, "Hg2": {"Vzz_1e21_V_per_m2": -52.9, "asymmetry": 0.21, "Vzz_axis": "towards a neighbouring O", "isotope": "201Hg", "quadrupole_coupling_size_MHz": 495, "highest_NQR_line_MHz": 249}, "Ge": {"Vzz_1e21_V_per_m2": 4.54, "asymmetry": 0.51, "isotope": "73Ge", "quadrupole_coupling_size_MHz": 21.5, "highest_NQR_line_MHz": 3.51}, "O1": {"Vzz_1e21_V_per_m2": 14.4, "asymmetry": 0.04, "isotope": "17O", "quadrupole_coupling_size_MHz": 8.89, "highest_NQR_line_MHz": 2.67}, "O2": {"Vzz_1e21_V_per_m2": -8.85, "asymmetry": 0.69, "isotope": "17O", "quadrupole_coupling_size_MHz": 5.48, "highest_NQR_line_MHz": 1.52}, "O3": {"Vzz_1e21_V_per_m2": -8.17, "asymmetry": 0.83, "isotope": "17O", "quadrupole_coupling_size_MHz": 5.05, "highest_NQR_line_MHz": 1.38}}}, "ground_state": {"method": "r²SCAN", "program": "dft", "energy_above_hull_meV_per_atom": 0, "magnetic_order": "none"}, "notes_on_the_results": {"notes": ["We haven't compared a gradient at Hg1 and Hg2 with measurement, so the known error doesn't cover it.", "Where the asymmetry is near 1, Vzz's sign and axis say little."]}, "run_times": {"this_property": ["r²SCAN single point with electric field gradients (15 atoms, 144 k-points): 19 s on 4 vCPUs (Intel Xeon)."]}}